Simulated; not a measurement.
{"fragment": "Ni(dmap)", "formula": "NiC5H12NO", "abbreviations": {"dmap": "1-dimethylamino-2-propoxide, C5H12NO"}, "face": "NiSi₂(111)", "about": "Part of a network of reactions for the thermal atomic layer deposition of NiSi2 on itself. The slab was cut from the crystal at rev-vdW-DF2's lattice (a = 5.437 Å), and is 10.9 Å thick, with its lowest 50% of atoms held and Si outermost. In rev-vdW-DF2 it had the lowest surface energy of 18 endings of 9 low-index faces that aren't polar, each in its smallest cell, at chemical potentials midway between those of the film's equilibria with its two neighbouring solids. In rev-vdW-DF2's tests of this slab with Cl, CO and an adatom, a finer k-mesh than the energies' moved an energy of adsorption by up to 0.02 eV (2.5%), a wider cell (where the site was the same) by 0.009 eV (1.1%), and more held layers by 0.01 eV (1.2%), where the percentages are of those energies' mean size.", "method": "Plane-wave PAW DFT. rev-vdW-DF2 made the structures and vibrations, from starts that learned potentials proposed, and r²SCAN+rVV10, optB88-vdW and RPBE are single points on those structures. optB88-vdW is close kin to rev-vdW-DF2, so their agreement shows little, and RPBE has no dispersion, so it binds large fragments too weakly. A star marks what is adsorbed. Each fragment is alone in its cell on a clean face, where a film that grows is crowded and rough. Energies are electronic, with no zero-point energy unless they say so. The slab is Ni36Si72, with its lowest 54 atoms held, in a cell of 1.15 nm² by 30 Å, with a dipole correction. Its k-mesh is 2×2 shifted for structures and 3×3 shifted for energies, which are extrapolated from a Gaussian smearing of 0.2 eV. Each energy had a search for lower electronic states. rev-vdW-DF2's also tested for a magnet, and the other methods have spin only where it found one. Free molecules and solids were relaxed in rev-vdW-DF2 too, in cells and meshes of their own, and each method has one cutoff for them and the slab. Atoms count as bonded within 1.22 times the sum of their covalent radii plus 0.1 Å, and hollows of different stacking aren't told apart. Wavenumbers are with the slab held still, so by the reduced mass the stretch of a bond to one of its atoms is too low, by up to about half where that atom is much the lighter.", "search": "The learned potential PET-MAD relaxed 112 starts, which were made by docking it at random sites. It then tried 96 changes to the lowest. Another learned potential relaxed 144 more starts. DFT relaxed 3 of the proposed structures.", "known_errors": ["Against 9 binding energies of H, O and small molecules on Ru, Rh and Ir, derived from measurements, the mean absolute error was 0.33 eV (29% of the mean size) in rev-vdW-DF2, 0.49 (43%) in r²SCAN+rVV10, 0.33 (29%) in optB88-vdW and 0.29 (25%) in RPBE. In rev-vdW-DF2, all of them were too strong. RPBE's error is mostly that of NH₃ and two alkanes, which it binds too weakly or not at all. In rev-vdW-DF2, 7 differences between them of over 0.2 eV (0.61 on average) were 25% off, and 100% had the right sign. So rev-vdW-DF2 missed our pass mark (0.2 eV and 25%, with differences under 50% off and 85% right in sign). Trends between faces are barely tested. No measured case had a halogen, a precursor or a large ligand, or was on Mo or a compound.", "In all 26 whole reactions that were checked against tabulated enthalpies (of metal halides, carbonyls and RuO₄), all four methods put the way from the gaseous precursor to the film too far uphill, by a mean 1.6 to 1.9 eV a molecule (47% to 57% of the mean size). Their spread doesn't show this error, and how it's shared among the steps is unknown.", "A random 75 early fragments were searched again, about three times as hard and from another seed. In rev-vdW-DF2 that found a state over 0.1 eV lower (3% of a mean formation energy) in 6 of them, by at most 0.8 eV. The larger ones among them had had about 50 to 65 starts on PET-MAD, where later ones have 112."], "formation_energy_eV": {"reaction": "Ni(solid) + 5 CH4(g) + H2O(g) + NH3(g) → Ni(dmap)* + 6.5 H2(g)", "rev-vdW-DF2": 2.2, "r²SCAN+rVV10": 2.54, "optB88-vdW": 2.05, "RPBE": 4.48, "range": "2.43 eV, 86% of their mean size (0.49 eV without RPBE)", "signs": "agree"}, "in_rev-vdW-DF2": {"bonded": "Ni to 3 Ni and 4 Si; O to 1 Si", "bonds_to_the_slab_Å": {"Ni1–Si(s)": [2.24, 2.3, 2.31, 2.34], "Ni1–Ni(s)": [2.6, 2.6, 2.61], "O8–Si(s)": [1.67]}, "own_bonds_Å": {"C2–C6": 1.53, "C6–O8": 1.43, "C6–C9": 1.53, "Ni1–N12": 2.08, "C9–N12": 1.49, "N12–C13": 1.48, "N12–C17": 1.48}, "bader_charge_e": -0.83, "bader_charges_e": {"Ni1": -0.12, "C2": 0.02, "C6": 0.53, "O8": -1.35, "C9": 0.29, "N12": -0.93, "C13": 0.29, "C17": 0.3}, "work_function_eV": {"clean": 4.74, "with_it": 3.56}, "d_band_centre_of_the_bonded_atoms_when_clean_eV": -2.67, "largest_move_of_a_slab_atom_Å": 0.27, "poses_and_their_eV_above_it_on_the_structures_mesh": [["Ni to 3 Ni and 4 Si; O to 1 Si", 0.0], ["Ni to 3 Ni and 4 Si; O to 1 Si", 0.04], ["Ni to 3 Ni and 4 Si; O to 1 Si", 0.1]], "structure_Å": "Ni1 0.00 0.00 0.63; C2 -2.16 3.17 3.46; H3 -1.63 3.82 2.75; H4 -1.79 3.38 4.47; H5 -3.23 3.42 3.41; C6 -1.95 1.70 3.09; H7 -2.52 1.08 3.80; O8 -2.55 1.46 1.82; C9 -0.47 1.35 3.19; H10 -0.21 1.43 4.27; H11 0.14 2.09 2.64; N12 -0.08 0.00 2.70; C13 -1.00 -1.03 3.22; H14 -2.00 -0.92 2.77; H15 -0.61 -2.02 2.94; H16 -1.08 -0.97 4.32; C17 1.28 -0.29 3.21; H18 1.64 -1.24 2.78; H19 1.27 -0.36 4.32; H20 1.97 0.51 2.91; Si(s) -0.02 0.03 -1.61; Ni(s) 1.90 -1.09 -0.76; Ni(s) -0.04 2.24 -0.71; Ni(s) -1.95 -1.06 -0.71; Si(s) -0.03 -2.22 0.03; Si(s) -1.99 1.18 0.27; Si(s) 1.91 1.15 0.03"}, "run_times": ["a search for a fragment's poses with the learned potential PET-MAD (128 atoms): 1,087 s on 16 vCPUs (AMD EPYC).", "relaxations with a learned potential, and not DFT (128 atoms): 35 s on one shared H100.", "rev-vdW-DF2 relaxation of a slab, 4 runs (108 to 128 atoms): 33 to 1,097 s each on 16 vCPUs (AMD EPYC, Intel Xeon).", "rev-vdW-DF2 single point on a slab, with a search for lower electronic states, 3 runs (108 to 128 atoms): 26 to 1,447 s each on 16 vCPUs (AMD EPYC, Intel Xeon).", "r²SCAN+rVV10 single point on a slab, with a search for lower electronic states, 2 runs (108 to 128 atoms): 154 to 192 s each on 16 vCPUs (AMD EPYC).", "optB88-vdW single point on a slab, with a search for lower electronic states, 2 runs (108 to 128 atoms): 47 to 72 s each on 16 vCPUs (AMD EPYC).", "RPBE single point on a slab, with a search for lower electronic states, 2 runs (108 to 128 atoms): 34 to 49 s each on 16 vCPUs (AMD EPYC).", "rev-vdW-DF2 force constants of an adsorbate by finite differences in the DFT code, 4 runs (128 atoms): 566 to 781 s each on 16 vCPUs (AMD EPYC, Intel Xeon)."]}